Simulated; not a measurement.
{"formula": "V4Ru5Ir", "space_group": "C2/m", "property": "Mössbauer parameters", "of": {"nucleus": "99Ru"}, "method": {"name": "r²SCAN", "program": "dft", "known_error": "In our tests its isomer shifts missed 11 measured ones by 0.06 mm/s on average, of a range of 1.9."}, "notes": ["The parameters are for atoms at rest. Velocities are for the γ ray of 89.4 keV. The coupling is eQVzz, for the excited level's tabulated quadrupole moment Q of +231 mb (Stone, IAEA, INDC(NDS)-0833, 2021). A site's number counts its element's sites in the structure's order.", "The isomer shift is against Ru metal, from the density at the nucleus by a straight line that is fitted to the measured shifts of 11 sites. Four of those are complex ions, which we calculated in salts of our own choice. We haven't compared this nucleus's calculated couplings with measured ones.", "Spin–orbit coupling is left out, which can move the gradients at and beside Ir. In our tests it moved some heavy elements' by next to nothing, and Bi's in Bi₂Se₃ by over half.", "Where the asymmetry is near 1, the signs and Vzz's axis say little."], "structure": {"cell": {"a": 13.705, "b": 3.993, "c": 5.266, "beta": 110.26}, "sites": [["V", "4i", 0.1981, 0, 0.6375], ["V", "4i", 0.4128, 0, 0.1507], ["Ru", "2a", 0, 0, 0], ["Ru", "4i", 0.2079, 0, 0.1286], ["Ru", "4i", 0.3861, 0, 0.6449], ["Ir", "2c", 0, 0, 0.5]], "relaxed_in": "r²SCAN", "starting_structure": "a calculated one from the Alexandria database"}, "values": {"sites": {"Ru1": {"isomer_shift_mm_per_s": 0.04, "quadrupole_coupling_mm_per_s": 0.32, "Vzz_1e21_V_per_m2": 4.17, "asymmetry": 0.92, "Vzz_axis": "along b"}, "Ru2": {"isomer_shift_mm_per_s": 0.07, "quadrupole_coupling_mm_per_s": -0.24, "Vzz_1e21_V_per_m2": -3.06, "asymmetry": 0.1, "Vzz_axis": "at 72° to its shortest bond (to V)"}, "Ru3": {"isomer_shift_mm_per_s": 0.01, "quadrupole_coupling_mm_per_s": -0.2, "Vzz_1e21_V_per_m2": -2.55, "asymmetry": 0.64, "Vzz_axis": "along b"}}, "mean_isomer_shift_mm_per_s": 0.04}, "ground_state": {"method": "r²SCAN", "program": "dft", "energy_above_hull_meV_per_atom": 33, "magnetic_order": "none"}, "notes_on_the_results": {"notes": ["By Löwdin's projections, Ru1's d orbitals hold 7.27 electrons, and dxy + dx²−y² − (dxz + dyz)/2 − dz² is 0.00, with z along the axis of Vzz; Ru2's d orbitals hold 7.32 electrons, and dxy + dx²−y² − (dxz + dyz)/2 − dz² is −0.01, with z along the axis of Vzz; Ru3's d orbitals hold 7.33 electrons, and dxy + dx²−y² − (dxz + dyz)/2 − dz² is −0.03, with z along the axis of Vzz. These counts move charge from anions to cations, so they compare only between sites with like neighbours, and to about 0.03 electron. A positive imbalance makes Vzz more positive, but uneven p orbitals, which aren't counted, often outweigh it."]}, "run_times": {"this_property": ["r²SCAN single point with electric field gradients, 2 runs (10 atoms): 22 s (1,500 k-points) and 47 s (3,087 k-points) on 16 vCPUs (AMD EPYC).", "r²SCAN single point (10 atoms, 800 k-points): 24 s on 16 vCPUs (AMD EPYC).", "Together these used 25 vCPU-minutes."]}}